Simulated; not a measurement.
{"material": "amorphous SiO₂/largely crystalline HfO₂ with an oxide layer of 50% Be and 50% Ga", "family": "dipole layers between amorphous silica and largely crystalline hafnia", "design": {"dopant": "Be", "codopant": "Ga", "share": 50}, "added_cations_1e14_per_cm2": {"Be": 3.63, "Ga": 3.63}, "method": "Learned potentials made this structure. NEP89 quenched the two films, and PET-MAD relaxed them, and then, with every mass set to 25 u, melted the middle of the stack at 5000 K, held it at 3200 K for 4.5 ps, cooled it to 1400 K in 9 ps and then to 100 K, and relaxed it. r²SCAN at 500 eV (PAW, Γ point, dipole correction) then relaxed it for up to 12 steps, towards 0.12 eV/Å. Atoms tagged 0 stayed where the potentials put them, and those tagged 2 moved as one body. The undoped stacks' and crystalline oxides' values were calculated beforehand in the DFT code, with the same PAW files. A threshold shift is the vacuum step of a blank, which is the same stack with a layer of HfO₂, less this stack's.", "check_against_measurements": "This method missed its check: for six elements, differences between mean shifts were 0.32 V off, where 0.25 was allowed and predicting no change gives 0.44. That supports a large change's direction, and not its size. The other quantities are unchecked. No measured shift was compared for Be. No measured shift was compared for Ga.", "limits": "There is no silicon channel, gate metal or fixed charge, and the layer was put at the interface by hand. The potentials have no explicit long-range electrostatics. PET-MAD's energies favour large dipoles more than r²SCAN's do, so it probably exaggerates differences between layers. The slab's free faces can set its gap. The melt's height is fixed by an assumed volume for each oxide, which the added thickness mostly repeats.", "note": "This is one small glass. Its step scatters from glass to glass by 0.6 to 1.2 V, depending on the layer, so only the mean of many is a prediction. A state's shares are as the DFT code divides it among the atoms, and another division would give other shares.", "zero_of_the_shifts": "The blank only adds HfO₂ to HfO₂, which should shift nothing, yet its vacuum step lies 0.26 ± 0.05 V from that of the stack with no layer, for an unknown cause. So the zero of these shifts is unsure by about that much, and those from the blank were mostly more negative than the measured ones.", "threshold_shift_of_all_cells_V": {"mean": 0.03, "standard_error": 0.076, "cells": 126, "mean_from_the_stack_with_no_layer": 0.293}, "r2SCAN": {"vacuum_step_hafnia_less_silica_eV": -1.234, "slab_gap_eV": 4.315, "highest_filled_state_shares": {"O": 0.95, "Si": 0.0, "Hf": 0.04, "Be": 0.01, "Ga": 0.0}, "lowest_empty_state_shares": {"O": 0.51, "Si": 0.02, "Hf": 0.32, "Be": 0.02, "Ga": 0.12}, "threshold_shift_V": 0.143, "largest_force_left_eV_per_angstrom": 0.057, "dopants": {"Be": {"effective_coordination_number": 3.45, "oxygen_bond_angstrom": 1.634, "share_of_its_oxygens_on_Si": 0.21, "share_of_its_oxygens_on_Hf": 0.79}, "Ga": {"effective_coordination_number": 3.85, "oxygen_bond_angstrom": 1.845, "share_of_its_oxygens_on_Si": 0.47, "share_of_its_oxygens_on_Hf": 0.6}}, "Si_O_Si_bridges": 41, "oxygens_on_one_Si": 14, "O_O_bonds": 0}, "structure_from_the_learned_potentials": {"cell_angstrom": [10.5, 10.5, 28.0], "elements": "O O O Si O O Si Si O O O O O O Si O O Si Si O O O Si O O Si Si Si Si O O O Si Si O O O O O O O O O Si O Si O O O O O O Si Si Si O Si O Si O Si O O Si O Si Si O O O O O O O Hf Hf O O O Hf O O O Hf O Hf Hf O O O O Hf O Hf O O Hf O Hf O Hf O O Hf O Hf O O O O O O Hf O O O O Hf Hf Hf O O O O O Hf O Hf O O O Hf Hf Hf O O Hf O Hf O O O O O O O O Be O Ga Ga O O Ga O Ga Be O Be O Be O", "tags": "010101000100110001111001111100000010100001110011001100111000000011110011212111122111122221111111211112222122122221112211222111121211211221221121111111111111111111", "positions_angstrom": [[1.491, 1.993, 8.787], [1.905, 3.9, 10.33], [9.067, 2.102, 5.281], [6.692, 8.904, 10.574], [9.126, 8.83, 7.439], [9.374, 9.037, 12.014], [10.117, 4.784, 8.163], [3.852, 3.66, 6.45], [1.049, 8.034, 7.506], [5.275, 8.532, 9.986], [8.272, 7.332, 5.438], [5.706, 0.946, 8.008], [7.246, 1.989, 9.903], [0.117, 10.235, 8.862], [5.2, 6.271, 7.065], [8.322, 10.027, 5.244], [3.523, 3.583, 8.01], [0.731, 0.913, 9.745], [0.402, 4.627, 13.676], [4.962, 10.288, 14.154], [6.454, 10.49, 18.648], [2.605, 4.09, 5.538], [10.39, 8.672, 8.441], [3.785, 2.173, 10.238], [9.334, 6.358, 11.865], [7.228, 2.08, 11.541], [5.882, 5.975, 14.439], [0.341, 3.579, 10.734], [1.323, 4.971, 5.912], [8.034, 4.657, 5.635], [4.728, 7.453, 6.059], [4.507, 6.543, 8.512], [7.152, 0.854, 8.759], [3.943, 8.838, 6.355], [2.846, 8.242, 10.307], [4.949, 4.838, 6.36], [10.016, 4.587, 9.749], [9.481, 3.463, 7.459], [6.614, 1.457, 5.562], [8.233, 0.871, 7.54], [0.058, 4.29, 5.173], [7.349, 9.989, 9.589], [2.051, 8.828, 12.767], [4.013, 7.975, 9.185], [1.112, 4.947, 7.541], [1.286, 8.006, 5.893], [7.604, 3.595, 11.862], [8.175, 1.143, 12.401], [4.82, 10.1, 5.928], [6.773, 6.34, 7.326], [0.098, 3.852, 12.286], [10.178, 7.81, 9.782], [9.26, 3.594, 5.842], [5.319, 1.043, 6.418], [2.719, 2.96, 9.272], [9.956, 7.993, 14.575], [4.04, 1.615, 11.718], [9.29, 6.03, 7.524], [9.034, 8.709, 5.814], [0.013, 8.662, 5.165], [8.076, 6.075, 6.442], [2.578, 8.879, 5.504], [1.52, 6.485, 5.416], [8.101, 0.973, 5.917], [7.641, 7.621, 10.56], [2.566, 9.436, 11.402], [9.192, 7.741, 11.08], [1.67, 0.15, 10.822], [3.565, 8.89, 7.934], [4.25, 2.17, 6.022], [3.947, 10.405, 11.727], [5.658, 1.605, 12.044], [7.148, 5.369, 22.129], [7.933, 2.328, 16.725], [4.436, 5.606, 22.228], [1.666, 7.381, 17.205], [8.936, 0.284, 17.668], [3.281, 1.03, 18.344], [3.207, 2.251, 12.927], [4.552, 1.704, 22.268], [8.46, 0.255, 22.271], [9.382, 4.926, 14.265], [8.639, 8.3, 16.823], [9.691, 9.054, 18.45], [0.418, 5.924, 16.3], [7.217, 7.297, 21.442], [1.654, 3.562, 20.659], [5.514, 7.319, 22.662], [0.234, 3.487, 22.248], [3.052, 3.139, 16.212], [2.396, 4.029, 18.812], [7.97, 5.272, 12.766], [7.449, 6.556, 14.472], [9.311, 2.307, 18.295], [8.556, 1.347, 19.952], [2.238, 7.896, 15.266], [9.81, 9.077, 22.064], [2.55, 6.906, 19.153], [3.995, 5.594, 18.532], [5.57, 9.405, 16.54], [6.811, 3.972, 17.033], [8.276, 8.055, 22.835], [8.563, 6.179, 20.297], [9.426, 5.106, 21.822], [5.943, 1.953, 20.835], [1.328, 4.149, 16.975], [2.966, 2.113, 21.186], [5.146, 5.394, 20.414], [0.442, 9.276, 16.65], [2.582, 5.019, 21.665], [3.231, 10.496, 22.428], [8.735, 9.01, 20.353], [6.638, 3.875, 20.68], [5.964, 5.483, 12.902], [3.619, 9.512, 20.104], [2.837, 5.73, 16.901], [0.009, 6.766, 22.308], [4.425, 8.933, 21.898], [4.901, 9.089, 18.51], [7.168, 0.287, 16.66], [4.883, 3.654, 22.743], [5.744, 0.014, 22.388], [8.271, 3.294, 21.727], [0.001, 7.164, 18.59], [1.297, 5.907, 13.404], [9.007, 6.53, 15.804], [7.62, 3.62, 18.997], [9.637, 1.798, 21.605], [5.787, 4.74, 15.479], [0.458, 0.349, 22.215], [4.861, 7.17, 14.718], [1.736, 0.343, 17.213], [7.08, 0.114, 20.762], [4.039, 8.794, 15.304], [2.948, 0.654, 15.418], [3.129, 7.347, 22.124], [1.939, 0.217, 20.695], [5.168, 7.155, 18.273], [1.546, 6.824, 20.917], [6.05, 8.768, 20.495], [0.52, 1.95, 20.054], [0.324, 5.186, 20.302], [1.088, 8.793, 21.031], [0.917, 10.13, 18.944], [10.115, 4.225, 18.17], [5.447, 1.598, 16.242], [1.077, 3.555, 14.737], [9.832, 5.702, 19.088], [5.086, 3.801, 18.164], [4.155, 2.351, 17.466], [8.258, 9.992, 13.098], [8.331, 10.115, 14.953], [7.935, 5.523, 17.09], [2.536, 2.399, 14.605], [3.143, 8.98, 17.282], [1.11, 7.654, 13.836], [9.523, 9.111, 15.623], [10.339, 2.019, 10.548], [5.332, 10.274, 12.664], [6.538, 9.435, 12.135], [4.564, 0.834, 15.222], [0.635, 2.045, 17.156]]}, "structure_after_r2SCAN": {"cell_angstrom": [10.5, 10.5, 28.0], "elements": "O O O Si O O Si Si O O O O O O Si O O Si Si O O O Si O O Si Si Si Si O O O Si Si O O O O O O O O O Si O Si O O O O O O Si Si Si O Si O Si O Si O O Si O Si Si O O O O O O O Hf Hf O O O Hf O O O Hf O Hf Hf O O O O Hf O Hf O O Hf O Hf O Hf O O Hf O Hf O O O O O O Hf O O O O Hf Hf Hf O O O O O Hf O Hf O O O Hf Hf Hf O O Hf O Hf O O O O O O O O Be O Ga Ga O O Ga O Ga Be O Be O Be O", "tags": "010101000100110001111001111100000010100001110011001100111000000011110011212111122111122221111111211112222122122221112211222111121211211221221121111111111111111111", "positions_angstrom": [[1.491, 1.993, 8.787], [1.94, 3.881, 10.332], [9.067, 2.102, 5.281], [6.753, 8.869, 10.536], [9.126, 8.83, 7.439], [9.464, 9.021, 11.935], [10.117, 4.784, 8.163], [3.852, 3.66, 6.45], [1.049, 8.034, 7.506], [5.328, 8.513, 9.952], [8.272, 7.332, 5.438], [5.706, 0.946, 8.008], [7.304, 2.004, 9.874], [0.114, 10.226, 8.888], [5.2, 6.271, 7.065], [8.322, 10.027, 5.244], [3.523, 3.583, 8.01], [0.749, 0.905, 9.752], [0.557, 4.626, 13.638], [5.195, 10.371, 14.076], [6.735, 10.482, 18.542], [2.605, 4.09, 5.538], [10.39, 8.672, 8.441], [3.842, 2.156, 10.173], [9.423, 6.34, 11.837], [7.325, 2.059, 11.51], [6.07, 6.022, 14.388], [0.375, 3.568, 10.724], [1.323, 4.971, 5.912], [8.034, 4.657, 5.635], [4.728, 7.453, 6.059], [4.507, 6.543, 8.512], [7.152, 0.854, 8.759], [3.943, 8.838, 6.355], [2.892, 8.244, 10.309], [4.949, 4.838, 6.36], [10.038, 4.568, 9.746], [9.481, 3.463, 7.459], [6.614, 1.457, 5.562], [8.233, 0.871, 7.54], [0.058, 4.29, 5.173], [7.373, 9.987, 9.568], [2.185, 8.885, 12.77], [4.042, 7.977, 9.18], [1.112, 4.947, 7.541], [1.286, 8.006, 5.893], [7.691, 3.559, 11.871], [8.255, 1.104, 12.36], [4.82, 10.1, 5.928], [6.773, 6.34, 7.326], [0.143, 3.848, 12.276], [10.235, 7.758, 9.744], [9.26, 3.594, 5.842], [5.319, 1.043, 6.418], [2.735, 2.945, 9.264], [10.143, 7.986, 14.498], [4.129, 1.607, 11.646], [9.29, 6.03, 7.524], [9.034, 8.709, 5.814], [0.013, 8.662, 5.165], [8.076, 6.075, 6.442], [2.578, 8.879, 5.504], [1.52, 6.485, 5.416], [8.101, 0.973, 5.917], [7.714, 7.596, 10.496], [2.654, 9.462, 11.378], [9.254, 7.708, 11.038], [1.741, 0.163, 10.797], [3.565, 8.89, 7.934], [4.25, 2.17, 6.022], [4.043, 10.409, 11.67], [5.75, 1.562, 11.969], [7.443, 5.358, 22.013], [8.212, 2.324, 16.577], [4.731, 5.595, 22.113], [1.927, 7.38, 17.113], [9.201, 0.29, 17.547], [3.501, 1.033, 18.266], [3.311, 2.272, 12.84], [4.847, 1.692, 22.152], [8.755, 0.243, 22.155], [9.556, 4.913, 14.269], [8.869, 8.303, 16.756], [9.949, 9.065, 18.349], [0.656, 5.939, 16.211], [7.512, 7.285, 21.327], [1.949, 3.551, 20.544], [5.809, 7.308, 22.546], [0.529, 3.475, 22.132], [3.306, 3.159, 16.119], [2.677, 4.017, 18.693], [8.124, 5.228, 12.766], [7.648, 6.564, 14.434], [9.573, 2.299, 18.177], [8.851, 1.33, 19.841], [2.472, 7.884, 15.178], [10.105, 9.066, 21.948], [2.845, 6.903, 19.047], [4.28, 5.606, 18.408], [5.771, 9.48, 16.43], [7.04, 3.92, 16.912], [8.571, 8.043, 22.72], [8.858, 6.168, 20.182], [9.721, 5.095, 21.707], [6.238, 1.942, 20.72], [1.573, 4.167, 16.882], [3.261, 2.102, 21.071], [5.441, 5.382, 20.298], [0.677, 9.281, 16.539], [2.877, 5.008, 21.55], [3.526, 10.484, 22.312], [9.03, 8.999, 20.238], [6.933, 3.864, 20.565], [6.138, 5.544, 12.844], [3.905, 9.499, 19.99], [3.087, 5.734, 16.8], [0.304, 6.755, 22.193], [4.72, 8.922, 21.782], [5.172, 9.089, 18.398], [7.421, 0.313, 16.57], [5.178, 3.642, 22.627], [6.039, 0.003, 22.273], [8.566, 3.282, 21.611], [0.271, 7.171, 18.502], [1.44, 5.9, 13.303], [9.216, 6.523, 15.764], [7.874, 3.565, 18.863], [9.932, 1.787, 21.49], [5.987, 4.766, 15.406], [0.753, 0.337, 22.1], [5.083, 7.244, 14.655], [1.971, 0.336, 17.116], [7.375, 0.102, 20.647], [4.231, 8.866, 15.202], [3.2, 0.669, 15.341], [3.424, 7.335, 22.008], [2.234, 0.206, 20.579], [5.442, 7.164, 18.124], [1.841, 6.813, 20.801], [6.346, 8.756, 20.379], [0.808, 1.952, 19.938], [0.617, 5.176, 20.186], [1.383, 8.782, 20.916], [1.172, 10.127, 18.843], [10.378, 4.228, 18.072], [5.692, 1.659, 16.189], [1.286, 3.567, 14.67], [10.109, 5.71, 19.003], [5.341, 3.803, 18.082], [4.365, 2.377, 17.414], [8.371, 9.95, 13.045], [8.537, 10.094, 14.88], [8.151, 5.478, 17.01], [2.744, 2.408, 14.547], [3.382, 8.994, 17.183], [1.298, 7.634, 13.794], [9.734, 9.097, 15.546], [10.368, 2.006, 10.567], [5.499, 10.352, 12.583], [6.634, 9.402, 12.091], [4.825, 0.875, 15.178], [0.892, 2.043, 17.039]]}, "run_times": ["melt and quench of 2 cells with the learned potential PET-MAD, 64 runs (162 atoms): 2,162 to 5,181 s each on 4 vCPUs (AMD EPYC, Intel Xeon).", "r²SCAN relaxation, 127 runs (162 atoms): 99 to 544 s each on 16 vCPUs (AMD EPYC, Intel Xeon).", "HSE06 single point, 4 runs (162 atoms): 390 to 727 s each on 16 vCPUs (AMD EPYC, Intel Xeon)."]}